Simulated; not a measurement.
{"formula": "Ti2O", "space_group": "P-3m1", "property": "dilute substitutional solute", "of": {"solute": "Se"}, "method": {"name": "r²SCAN supercell, relaxed in a fixed cell and corrected for its strain", "program": "dft", "known_error": "In pure non-magnetic metals, plain r²SCAN missed 22 measured heats of solution by 0.13 eV on average and up to 0.5, 32 changes of volume by 0.6 Å³ and up to 3.8, with transition metals' the worst, and 18 bindings with a vacancy by 0.07 eV and up to 0.2, and all three heats at saturation were 0.3 to 0.7 eV too high; no compound was checked."}, "notes": ["One atom of Se took the place of one of Ti or O in a supercell of 72 atoms that repeats every 9.6 Å, and the atoms were relaxed in the fixed cell. Each of two unlike sites was calculated.", "No site between the atoms was calculated. Each relaxation kept its starting symmetry, so a lower form with less would have been missed. Zero-point motion and the entropy of vibrations are left out.", "The remaining notes are on the crystal's structure and ground state.", "A real form can lie above another if it is made at high pressure or temperature. DFT can also misrank two forms, as r²SCAN puts rutile above anatase, and hcp Co above bcc."], "caution": "The crystal's structure or ground state is in some doubt; see the notes after the results.", "structure": {"cell": {"a": 2.952, "c": 4.813}, "sites": [["Ti", "2d", "1/3", "2/3", 0.2688], ["O", "1a", 0, 0, 0]], "relaxed_in": "r²SCAN", "starting_structure": "a calculated one from the Materials Project"}, "values": {"replaces": "Ti", "heat_of_solution_from_its_element_eV": 0.29, "chemical_potential_of_the_replaced_atom_for_that_heat_from_its_element_eV": -0.33, "heat_of_solution_at_saturation_eV": 2.53, "change_of_volume_Å3_per_solute_atom": 4.3}, "ground_state": {"method": "r²SCAN", "program": "dft", "energy_above_hull_meV_per_atom": 6, "magnetic_order": "none"}, "notes_on_the_results": {"notes": ["Its heat of solution on Ti is 0.29 eV, counted from trigonal Se (space group P3_121). That is for the growth of the host that favours the solute most, with a chemical potential, counted from the element at 0 K, of −0.33 eV for Ti, in equilibrium with solid TiO from the Materials Project. It would be 0.64 eV on O, in the growth that favours each. So those differences aren't site preferences. In a growth in which the host is poorest in Ti, the Se prefers the site of Ti to that of O by 0.64 eV. In a growth in which the host is poorest in O, the Se prefers the site of Ti to that of O by 0.20 eV. At saturation the heat on Ti is 2.53 eV, with chemical potentials, counted from the elements at 0 K, of −2.23 eV for Se and −0.33 eV for Ti, in equilibrium with solid TiO from the Materials Project and solid Ti₅Se₄ from the Materials Project. The higher that is, the less dissolves.", "Relaxing moves the nearest atoms: 3 O by 0.21 Å outwards on average. By the cell's stress and the host's bulk modulus, each atom of Se would swell the crystal by 4.3 Å³, or 36% of a mean atom's volume. No moment was put on the solute.", "The remaining notes are on the crystal's structure and ground state.", "The crystal lies 6 meV per atom above another structure of this formula, one built by analogy with a form of Ti₆O₂N, in space group Pnnm."]}, "run_times": {"this_property": ["Choice of a supercell: 3 s on 16 vCPUs (AMD EPYC).", "r²SCAN single point, 3 runs (3 atoms, 4,608 k-points): 8 to 10 s each on 4 vCPUs (AMD EPYC), summing to 28 s.", "r²SCAN single point, 4 runs (72 atoms): from 45 s to 3.1 min (both of those: 3×3×3 k-mesh, spin-polarised) on 16 vCPUs, summing to 7.7 min.", "r²SCAN relaxation in a fixed cell, 4 runs (72 atoms, 3×3×3 k-mesh): from 32 s (5 steps) to 85 s (7 steps) on 16 vCPUs (AMD EPYC), summing to 3.6 min.", "Together these used 3.1 vCPU-hours.", "Its runs, timed or not, include those on the perfect crystal, but not any shared ones behind its elements' energies and its competing phases."]}}